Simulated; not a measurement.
{"formula": "RbIn2CrBr6", "space_group": "P2_1/c", "property": "magnetic ground state among collinear orders", "method": {"name": "r²SCAN+U+rVV10 (U = 1 eV on Cr)", "program": "dft", "known_error": "On oxides and halides with a U in our tests, it told rightly whether a magnet has a net moment or is an antiferromagnet in 158 of 184, missed measured ordered moments by 0.3 μB on average, and gave an order to 10 of 11 that really have none. Its competing phases and elements may have used any of our builds. Put on one zero, their energies agreed within 0.13 meV per atom in nine of ten, but about one magnetic run in fifty ended in another state."}, "notes": ["The moments are spins alone, and a site's is that within a sphere whose radius is about 0.4 of its atom's shortest bond.", "A label such as Br2 counts that element's sites, in the structure's order.", "In our tests on five chlorides and bromides, the gap in r²SCAN with a U was up to 1.5 eV too narrow."], "caution": "Some of these results are doubtful; see the notes after them.", "structure": {"cell": {"a": 6.98, "b": 8.751, "c": 11.992, "beta": 119.03}, "sites": [["Rb", "2a", 0, 0, 0], ["In", "4e", 0.1965, 0.0705, 0.7398], ["Cr", "2d", 0.5, 0, 0.5], ["Br", "4e", 0.1697, 0.1459, 0.4767], ["Br", "4e", 0.2689, 0.7371, 0.903], ["Br", "4e", 0.4245, 0.0933, 0.2834]], "relaxed_in": "r²SCAN+U+rVV10 (U = 1 eV on Cr)", "starting_structure": "a calculated one from the Alexandria database"}, "values": {"magnetic_order": "ferromagnetic", "kind_of_order_is_decided_in_this_method": true, "net_moment_μB_per_formula_unit": 3.0, "magnetisation_T": 0.11, "site_moments_μB": {"Cr": 2.92, "Br2": -0.03}, "list_of_orders": [{"order": "parallel spins", "energy_meV_per_magnetic_atom": 0}, {"order": "spins opposed in half of the Cr–Cr pairs at 6.98 Å and none at 7.42 Å", "energy_meV_per_magnetic_atom": 0.8}, {"order": "spins opposed in all of the Cr–Cr pairs at 6.98 Å and none at 7.42 Å", "energy_meV_per_magnetic_atom": 1.7}, {"order": "spins opposed in none of the Cr–Cr pairs at 6.98 Å and half at 7.42 Å", "energy_meV_per_magnetic_atom": 3.0}]}, "ground_state": {"method": "r²SCAN+U+rVV10", "program": "dft", "energy_above_hull_meV_per_atom": 71}, "notes_on_the_results": {"notes": ["By their coarse meshes of k-points, the list's energies can be several meV off.", "This is the lowest state found from eight collinear starts. The list's distances and energies, per Cr, are from rougher runs with fewer k-points, on the structure relaxed from parallel spins. With the full k-points, and relaxed only where that promised a gain, the best other state of short period (spins opposed in all of the pairs at 6.98 Å and none at 7.42 Å) lies 1.7 meV per Cr higher. An order that turns over less often, as with two layers up and two down, or unevenly, as with one spin in four, lies closer to parallel spins, at +0.9 meV per Cr with the full k-points, but isn't counted as the best other state. The list leaves out further states, from +3.8 up."]}}